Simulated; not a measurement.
{"formula": "Rb3PrEr2S6", "space_group": "C2/m", "property": "Bader charges", "method": {"name": "r²SCAN+rVV10, with Bader's analysis of the density", "program": "our DFT code", "known_error": "In our tests on ten compounds of lanthanides with 4f in the core, our DFT code's charge on the lanthanide was 0.03 to 0.08 e higher than VASP's, and no other element's differed by more."}, "notes": ["A Bader charge is not an oxidation state: in a salt it's usually smaller, and in an alloy it also counts how the atoms share the space.", "Our own script averages the atoms' charges, and gives any maximum of the density on a bond between two like atoms of a non-metal or metalloid to those atoms.", "The remaining notes are on the crystal's structure and ground state.", "Pr and Er are calculated as trivalent, with their 4f electrons held in the core, so those moments and levels are left out. Their PAW files are pslibrary's, regenerated with an added f projector that was set by agreement with VASP.", "The gap in r²SCAN+rVV10 is usually too narrow, but the 4f levels that are left out, above all Pr's and Tb's, can really lie inside a wide gap, and make the real one narrower still."], "structure": {"cell": {"a": 7.06, "b": 12.228, "c": 7.973, "beta": 107.2}, "sites": [["Rb", "2a", 0, 0, 0], ["Rb", "4g", 0, 0.3359, 0], ["Pr", "2d", 0, 0.5, 0.5], ["Er", "4h", 0, 0.1669, 0.5], ["S", "4i", 0.2182, 0, 0.6943], ["S", "8j", 0.2385, 0.3267, 0.6953]], "relaxed_in": "r²SCAN+rVV10", "starting_structure": "a calculated one from the Alexandria database"}, "values": {"mean_charges_e": {"Rb": 0.8, "Pr": 1.97, "Er": 1.98, "S": -1.39}, "mean_basin_volumes_Å3": {"Rb": 27.3, "Pr": 19.8, "Er": 15.1, "S": 32.8}}, "ground_state": {"method": "r²SCAN+rVV10", "program": "our DFT code", "energy_above_hull_meV_per_atom": 8, "magnetic_order_without_4f_moments": "none"}, "run_times": {"this_property": ["Our DFT code, r²SCAN+rVV10 single point with Bader charges (12 atoms, 108 k-points): 7 s on 16 vCPUs (AMD EPYC)."]}}